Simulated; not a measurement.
{"formula": "LaPtAlN", "space_group": "P4/nmm", "property": "Bader charges", "method": {"name": "r²SCAN, with Bader's analysis of the density", "program": "our DFT code", "known_error": "In our tests on over 100 crystals, our DFT code's and VASP's mean charges of an element differed by 0.01 e in the median, and by about 0.3 e at most, in perchlorates, where our DFT code's match a calculation with all the electrons."}, "notes": ["A Bader charge is not an oxidation state: in a salt it's usually smaller, and in an alloy it also counts how the atoms share the space.", "Our own script averages the atoms' charges, and gives any maximum of the density on a bond between two like atoms of a non-metal or metalloid to those atoms.", "Electrons between the atoms, as in an electride, count as an atom's unless the density has a maximum there.", "The values leave out spin–orbit coupling."], "values": {"mean_charges_e": {"La": 1.78, "Pt": -1.91, "Al": 2.17, "N": -2.04}, "mean_basin_volumes_Å3": {"La": 20.9, "Pt": 26.2, "Al": 5.1, "N": 17.9}}, "structure": {"origin_choice": 2, "cell": {"a": 3.994, "c": 8.786}, "sites": [["La", "2c", 0.25, 0.25, 0.3543], ["Pt", "2a", 0.75, 0.25, 0], ["Al", "2c", 0.25, 0.25, 0.8357], ["N", "2c", 0.25, 0.25, 0.6242]], "relaxed_in": "r²SCAN", "starting_structure": "a calculated one from the Alexandria database"}, "ground_state": {"method": "r²SCAN", "program": "our DFT code", "energy_above_hull_meV_per_atom": 99, "magnetic_order": "none"}, "run_times": {"this_property": ["Our DFT code, r²SCAN single point with Bader charges (8 atoms, 648 k-points): 36 s on 4 vCPUs (Intel Xeon)."]}}